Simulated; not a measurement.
{"material": "LiCo6Ge6", "space_group": "P6/mmm (191)", "method": "Plane-wave PAW DFT in our DFT code, on a perfect, fully ordered crystal, which may really be disordered, or stable only at another pressure or temperature. The main method, r²SCAN, relaxed it at 0 K within its space group, and searched its primitive cell for a lower electronic or magnetic state. Its Fermi surface is in r²SCAN, PBEsol, LAK (the meta-GGA of Lebeda, Aschebrock and Kümmel), HSE06 and r²SCAN with spin–orbit coupling, all from that structure and any moments, with no further search. Spin–orbit coupling is left out unless it's named. The interpolated bands were cut into sheets at a row of energies, for a thermal mean at 295 K, and Chambers's formula was summed over the electrons' semiclassical orbits on them, without magnetic breakdown. Except in any section on phonons, the scattering isn't calculated. Every state is assumed to have either the same mean free path λ or the same relaxation time, whose size then cancels from the weak-field Hall coefficient. In r²SCAN, PBEsol, LAK, HSE06 and r²SCAN with spin–orbit coupling the sheets are the program's coarser ones, since the run with the usual ones failed. The Hall tensors for assumed scattering in r²SCAN, PBEsol, LAK, HSE06 and r²SCAN with spin–orbit coupling, at 295 K, and any bands' parts of them, come instead from further runs, in which our own code summed the weak-field limit of Chambers's formula over the sheets' triangles, with no orbits. Those sheets were cut at the usual accuracy.", "definitions": "The Hall tensor R is that of E = (R B) × J, and is negative for electrons. Its mean is a third of its trace. The Hall density is 1/|eR|, from that mean, and counts the carriers only for a single round pocket. ρλ is the resistivity times an equal path, and its mean is that of the mean conductivity. The Hall mobility is the size of the mean R over the mean resistivity, so in an anisotropic metal it mixes directions. It's left out where the anisotropy is extreme, or puts it above the mobility for every choice of axes. The ballistic conductance is per area of the named plane. x lies along a, y in the plane of a and b, and z at right angles to both.", "tests": "Our tests, as shares of a Hall tensor's largest component (or of 0.5e-10 m³/C, if that is more), for assumed scattering: in the main method, finer meshes and sheets moved about 4,000 metals' tensors at 0 K by a median 0.3%, about one in 100 by over 10%, and the worst by 56%. Our own sum over the triangles stands in for the orbits where the usual sheets failed, where ρλ differs over tenfold between directions, or where the tensors at 0 and 295 K lie very far apart. In PBEsol, VASP with BoltzTraP2 repeated 131 cells of up to 8 atoms within a median 2.5% for equal paths and 5% for equal times, though a tenth were over about 20% off, and the worst 73%. The finer settings moved the mean transverse magnetoresistance at 100 T nm by a median 0.3% of itself and up to 20%, where it's over 0.001%. HSE06's k-mesh is twice as coarse as the others', and neither it nor the phonons' meshes were tested.", "lab_check": "Our Hall coefficients missed their lab check, which was fixed beforehand for equal paths. In 15 nonmagnetic compounds at room temperature, two of them silicides and none an aluminide, the main method's differed from the measured ones by a median 59%, with one sign wrong, and 5 of 14 elements' signs were wrong too. For equal times the compounds' differed by 57%, with no sign wrong. With the phonons' own scattering they differed by 39%, with no sign wrong, in the 14 that gave a value. Most of the measurements are of films or were read off figures, and three doubtful ones were left out. Other studies of three of our worst misses, which we looked for only afterwards, differ from those used by up to tenfold and lie nearer to ours, so these figures may overstate our errors up to twofold.", "series": ["Crystals in P6/mmm with 6 Co, 2+2+2 Ge and 1 X in the primitive cell: Hall coefficients"], "doubts": ["Some of these results are doubtful; see the notes after them."], "with_the_phonons'_scattering": "Its phonons weren't calculated, so its stability is unchecked too.", "Hall_coefficient_at_295_K_for_assumed_scattering_1e-10_m3_C": {"r²SCAN": {"equal_mean_free_paths": {"field along a": 0.5, "field along c": 3.11, "mean": 1.37}, "equal_relaxation_times": {"field along a": -1.14, "field along c": -10.3, "mean": -4.18}}, "PBEsol": {"equal_mean_free_paths": {"field along a": 0.523, "field along c": 5.81, "mean": 2.29}, "equal_relaxation_times": {"field along a": -0.76, "field along c": -8.89, "mean": -3.47}}, "LAK": {"equal_mean_free_paths": {"field along a": 0.996, "field along c": -1.91, "mean": 0.029}, "equal_relaxation_times": {"field along a": -1.03, "field along c": -10.4, "mean": -4.17}}, "HSE06": {"equal_mean_free_paths": {"field along a": 1.69, "field along c": -5.54, "mean": -0.72}, "equal_relaxation_times": {"field along a": -0.457, "field along c": -11.5, "mean": -4.12}}, "r²SCAN with spin–orbit coupling": {"equal_mean_free_paths": {"field along a": 0.5, "field along c": 2.37, "mean": 1.12}, "equal_relaxation_times": {"field along a": -1.04, "field along c": -10.8, "mean": -4.3}}}, "its_mean_for_equal_paths": {"sign": "The methods disagree on its sign.", "range_across_methods_1e-10_m3_C": 3.01, "as_percent_of_their_mean_size": 270.0, "equal_times_give_the_opposite_sign_in": ["r²SCAN", "PBEsol", "r²SCAN with spin–orbit coupling"]}, "from_that_mean": {"HSE06": {"sign": "as of electrons", "Hall_density_1e22_per_cm3": 8.67, "Hall_density_per_atom": 1.09, "Hall_mobility_for_each_nm_of_path_cm2_V_s": 0.464}}, "by_band_in_r²SCAN_for_equal_paths": {"about": "The bands near the Fermi level, upwards in energy, but for those with next to no part. Two that a screw axis sticks together on a face of the zone count as one.", "bands": [{"percent_of_the_conductivity": 0.2, "part_of_the_mean_Hall_coefficient_1e-10_m3_C": 0.079}, {"percent_of_the_conductivity": 1.2, "part_of_the_mean_Hall_coefficient_1e-10_m3_C": 0.695}, {"percent_of_the_conductivity": 35.8, "part_of_the_mean_Hall_coefficient_1e-10_m3_C": 4.21}, {"percent_of_the_conductivity": 42.3, "part_of_the_mean_Hall_coefficient_1e-10_m3_C": -0.545}, {"percent_of_the_conductivity": 20.6, "part_of_the_mean_Hall_coefficient_1e-10_m3_C": -3.08}]}, "magnetoresistance": {"about": "The rise of the resistivity in a field, in % and to no finer than 0.001, for equal paths. It depends only on the field times the path. A mean is over fields and currents along x, y and z. These values have no lab check.", "transverse_mean": {"r²SCAN": {"100 T nm": 2.4, "1000 T nm": 44.0}, "PBEsol": {"100 T nm": 2.4, "1000 T nm": 44.0}, "LAK": {"100 T nm": 2.6, "1000 T nm": 44.0}, "HSE06": {"100 T nm": 2.8, "1000 T nm": 45.0}, "r²SCAN with spin–orbit coupling": {"100 T nm": 2.3, "1000 T nm": 43.0}}, "longitudinal_mean": {"r²SCAN": {"100 T nm": 1.5, "1000 T nm": 26.0}, "PBEsol": {"100 T nm": 1.6, "1000 T nm": 26.0}, "LAK": {"100 T nm": 1.5, "1000 T nm": 26.0}, "HSE06": {"100 T nm": 1.7, "1000 T nm": 28.0}, "r²SCAN with spin–orbit coupling": {"100 T nm": 1.3, "1000 T nm": 26.0}}, "in_r²SCAN_at_100_T_nm": {"field along x": {"current along x": 2.1, "current along y": 3.9, "current along z": 2.8}, "field along y": {"current along x": 3.9, "current along y": 2.0, "current along z": 2.7}, "field along z": {"current along x": 0.74, "current along y": 0.74, "current along z": 0.32}}}, "Fermi_surface": {"r²SCAN": {"rho_lambda_1e-16_ohm_m2": {"along a": 40.6, "along c": 6.8, "mean": 15.3}, "mean_speed_1e5_m_s": 4.51, "ballistic_conductance_1e15_S_m2": {"(0001)": 0.814, "(10-10)": 0.249, "(11-20)": 0.251, "(10-11)": 0.475}}, "PBEsol": {"rho_lambda_1e-16_ohm_m2": {"along a": 35.2, "along c": 7.03, "mean": 15.1}, "mean_speed_1e5_m_s": 3.99, "ballistic_conductance_1e15_S_m2": {"(0001)": 0.795, "(10-10)": 0.273, "(11-20)": 0.275, "(10-11)": 0.483}}, "LAK": {"rho_lambda_1e-16_ohm_m2": {"along a": 47.1, "along c": 6.53, "mean": 15.3}, "mean_speed_1e5_m_s": 4.93, "ballistic_conductance_1e15_S_m2": {"(0001)": 0.836, "(10-10)": 0.225, "(11-20)": 0.227, "(10-11)": 0.474}}, "HSE06": {"rho_lambda_1e-16_ohm_m2": {"along a": 51.1, "along c": 6.49, "mean": 15.5}, "mean_speed_1e5_m_s": 7.13, "ballistic_conductance_1e15_S_m2": {"(0001)": 0.836, "(10-10)": 0.216, "(11-20)": 0.218, "(10-11)": 0.469}}, "r²SCAN with spin–orbit coupling": {"rho_lambda_1e-16_ohm_m2": {"along a": 41.7, "along c": 6.79, "mean": 15.4}, "mean_speed_1e5_m_s": 4.4, "ballistic_conductance_1e15_S_m2": {"(0001)": 0.812, "(10-10)": 0.243, "(11-20)": 0.244, "(10-11)": 0.473}}}, "at_0_K": {"Hall_coefficient_1e-10_m3_C": {"r²SCAN": {"equal_mean_free_paths": {"field along a": 0.321, "field along c": 2.54, "mean": 1.06}, "equal_relaxation_times": {"field along a": -1.35, "field along c": -10.2, "mean": -4.31}}}, "largest_change_of_a_component_with_finer_meshes_and_sheets_in_r²SCAN": {"equal_mean_free_paths": {"1e-10_m3_C": 0.015, "percent_of_the_largest_component": 0.6}, "equal_relaxation_times": {"1e-10_m3_C": 0.012, "percent_of_the_largest_component": 0.1}}}, "copper_calculated_likewise": {"Hall_coefficient_at_295_K_1e-10_m3_C": {"with_the_phonons'_scattering": {"r²SCAN": -0.399, "PBEsol": -0.389, "RPBE": -0.477}, "equal_mean_free_paths": {"r²SCAN": -0.357, "PBEsol": -0.358, "LAK": -0.35, "HSE06": -0.375}, "equal_relaxation_times": {"r²SCAN": -0.452, "PBEsol": -0.453, "LAK": -0.444, "HSE06": -0.472}}, "transverse_magnetoresistance_at_100_T_nm_percent": {"r²SCAN": 0.027, "PBEsol": 0.027, "LAK": 0.027, "HSE06": 0.028}}, "structure_in_r²SCAN": {"conventional_cell": {"lengths_A": [5.005, 5.005, 7.5532], "angles_deg": [90.0, 90.0, 120.0]}, "primitive_vectors_A": [[5.005, 0.0, 0.0], [-2.5025, 4.3344, 0.0], [0.0, 0.0, 7.5532]], "fractional_sites": [["Li", 0.0, 0.0, 0.0], ["Co", 0.5, 0.0, 0.2502], ["Co", 0.0, 0.5, 0.2502], ["Co", 0.5, 0.5, 0.2502], ["Co", 0.0, 0.5, 0.7498], ["Co", 0.5, 0.0, 0.7498], ["Co", 0.5, 0.5, 0.7498], ["Ge", 0.3333, 0.6667, 0.0], ["Ge", 0.6667, 0.3333, 0.0], ["Ge", 0.3333, 0.6667, 0.5], ["Ge", 0.6667, 0.3333, 0.5], ["Ge", 0.0, 0.0, 0.3311], ["Ge", 0.0, 0.0, 0.6689]]}, "notes_on_the_results": {"doubts": ["In HSE06 the program warned of a possible lower state, with a gap or unpaired spins, though true metals can get that warning too. None was searched for.", "The mean Hall coefficient's sign depends on the scattering: r²SCAN's for equal paths is the opposite of that for equal times, and so may be wrong.", "In r²SCAN its bands' parts of the mean Hall coefficient for equal paths nearly cancel, so unequal scattering could change even its sign.", "In r²SCAN its ρλ differs 6-fold between directions, so a polycrystal's Hall coefficient can lie far from this mean."]}, "run_times": ["r²SCAN relaxation of the crystal, with a search for lower electronic states, in our DFT code (13 atoms): 144 s on 32 vCPUs (Intel Xeon).", "r²SCAN Fermi sheets at 295 K, with their orbits in a magnetic field, in our DFT code, in which at least one calculation stopped for want of memory: 103 s on 16 vCPUs (Intel Xeon).", "r²SCAN Fermi sheets at 295 K, with their orbits in a magnetic field, in our DFT code (13 atoms): 125 s on 16 vCPUs (AMD EPYC).", "r²SCAN Fermi sheets at 0 K, with their orbits in a magnetic field, in our DFT code, 2 runs (13 atoms): 72 to 170 s each on 16 vCPUs (Intel Xeon).", "PBEsol Fermi sheets at 295 K, with their orbits in a magnetic field, in our DFT code, in which at least one calculation stopped for want of memory: 48 s on 16 vCPUs (AMD EPYC).", "PBEsol Fermi sheets at 295 K, with their orbits in a magnetic field, in our DFT code (13 atoms): 107 s on 16 vCPUs (Intel Xeon).", "LAK Fermi sheets at 295 K, with their orbits in a magnetic field, in our DFT code, in which at least one calculation stopped for want of memory: 162 s on 16 vCPUs (Intel Xeon).", "LAK Fermi sheets at 295 K, with their orbits in a magnetic field, in our DFT code (13 atoms): 72 s on 16 vCPUs (AMD EPYC).", "HSE06 Fermi sheets at 295 K, with their orbits in a magnetic field, in our DFT code, in which at least one calculation stopped for want of memory: 222 s on 16 vCPUs (AMD EPYC 9755).", "HSE06 Fermi sheets at 295 K, with their orbits in a magnetic field, in our DFT code (13 atoms): 54 s on 16 vCPUs (AMD EPYC).", "r²SCAN with spin–orbit coupling Fermi sheets at 295 K, with their orbits in a magnetic field, in our DFT code, in which at least one calculation stopped for want of memory: 192 s on 16 vCPUs (AMD EPYC).", "r²SCAN with spin–orbit coupling Fermi sheets at 295 K, with their orbits in a magnetic field, in our DFT code (13 atoms): 224 s on 16 vCPUs (Intel Xeon).", "r²SCAN Fermi sheets at 295 K, for the sum over their triangles, in our DFT code (13 atoms): 407 s on 16 vCPUs (AMD EPYC).", "PBEsol Fermi sheets at 295 K, for the sum over their triangles, in our DFT code, in which at least one calculation stopped for want of memory: 37 s on 16 vCPUs (AMD EPYC).", "PBEsol Fermi sheets at 295 K, for the sum over their triangles, in our DFT code (13 atoms): 570 s on 32 vCPUs (Intel Xeon).", "LAK Fermi sheets at 295 K, for the sum over their triangles, in our DFT code (13 atoms): 781 s on 16 vCPUs (Intel Xeon).", "HSE06 Fermi sheets at 295 K, for the sum over their triangles, in our DFT code (13 atoms): 558 s on 16 vCPUs (AMD EPYC).", "r²SCAN with spin–orbit coupling Fermi sheets at 295 K, for the sum over their triangles, in our DFT code, in which at least one calculation stopped for want of memory: 278 s on 16 vCPUs (Intel Xeon).", "r²SCAN with spin–orbit coupling Fermi sheets at 295 K, for the sum over their triangles, in our DFT code (13 atoms): 783 s on 32 vCPUs (Intel Xeon)."]}